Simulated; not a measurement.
{"formula": "Mg3PtIn", "space_group": "Pmmn", "property": "optical response and colour of a metal", "method": {"name": "r²SCAN", "program": "dft", "known_error": "In our tests on 21 metals, its reflectance near 633 nm missed the measured one by 4 percentage points in the median, but by 19 to 28 in copper, TiN and AuAl₂, and in an earlier test by 38 in VN."}, "notes": ["The spectrum is that of independent particles, without local fields or spin–orbit coupling. The free electrons' damping isn't calculated, but taken as 0.1 eV. The transitions between bands are smeared by 0.1 eV, and their lifetimes, which would smooth peaks and dips, are left out.", "A reflectance is a flat surface's at normal incidence, and the colour is that of its mirror reflection in daylight. They and ε are means over polarisations. The film is free-standing and has that mean ε, and the sunlight is AM1.5G. The sphere is far smaller than the wavelength, and a value for a range is a mean over photon energy.", "The lowest plasmon is taken as the first energy at which ε₁ rises through zero with an ε₂ under 2, or under 5 if that zero is sharp. The strongest peak of energy loss can lie far higher. Over 8 eV ε₁ often grazes zero, so the plasmon can be many eV wide, and another zero could have counted. Its energy hasn't been tested against measurement."], "structure": {"origin_choice": 2, "cell": {"a": 4.546, "b": 7.884, "c": 5.694}, "sites": [["Mg", "2a", 0.25, 0.25, 0.2545], ["Mg", "4e", 0.25, 0.0596, 0.8038], ["Pt", "2b", 0.25, 0.75, -0.0132], ["In", "2b", 0.25, 0.75, 0.4577]], "relaxed_in": "r²SCAN", "starting_structure": "a calculated one from the Alexandria database"}, "values": {"unscreened_plasma_energy_of_free_electrons_eV": 6.39, "least_unscreened_plasma_energy_over_polarisations_eV": 6.01, "polarisation_of_plasmon_and_onset": "none, as they are those of the mean ε", "lowest_plasmon_eV": 11.69, "interband_onset_eV": null, "reflectance_percent": {"450 nm": 68, "550 nm": 69, "633 nm": 72, "650 nm": 72}, "permittivity_at_633_nm": {"ε1": -15, "ε2": 15}, "interband_ε2": {"0.5 eV": 42, "0.75 eV": 36, "1 eV": 32, "1.25 eV": 34, "1.5 eV": 23, "2 eV": 14, "3 eV": 7.4, "5 eV": 3.3}, "plasmonic_quality_−ε1/ε2_at_633_nm": 0.95, "colour_CIELAB": {"L*": 87, "a*": 2, "b*": 1, "C*": 2}, "sunlight_absorbed_by_an_opaque_piece_percent": 26, "daylight_through_a_10_nm_film_percent": 28, "width_of_hyperbolic_range_eV": 0.0, "absorption_of_a_small_sphere_in_water_um2_per_um3": {"400 to 700 nm": 17, "700 to 1350 nm": 3.9}, "mean_interband_ε2_from_800_to_2500_nm": 33}, "ground_state": {"method": "r²SCAN", "program": "dft", "energy_above_hull_meV_per_atom": 50, "magnetic_order": "none"}, "notes_on_the_results": {"notes": ["The free electrons' plasma energy is 6.39 eV (6.6 along a, 6.0 along b and 6.5 along c). With the transitions between bands, the lowest plasmon lies at 11.69 eV, where the mean ε₁ rises through zero and ε₂, with the free electrons' part, is 0.75.", "The mean ε₂ of the transitions between bands is already over 1 at 0.3 eV, the lowest energy that is looked at, so no onset is given. A clear window, in which it stays under 1 just above the plasmon, is looked for only where the plasmon lies under 5 eV.", "At 633 nm, by axis, ε is −14 + 11i along a, −4.5 + 20i along b and −25 + 15i along c. Depending on the polarisation, it reflects 74% along a, 58% along b and 83% along c, a contrast of 25 points.", "The absorption of a small sphere of it in water has no strong, clear peak between 0.5 and 5 eV, but rises to 151 μm² per μm³ by 5 eV. The sphere's plasmon needs ε₁ near −3.5 and a small ε₂."]}, "run_times": {"this_property": ["r²SCAN single point with independent-particle optics (10 atoms, 280 k-points, 140-point k-mesh for the optics, 133 bands, k·p interpolation between the k-points): 81 s on 4 vCPUs (AMD EPYC)."]}}